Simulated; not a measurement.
{"formula": "Ba3Ga2Sn7", "space_group": "P2/m", "property": "orbital make-up of the electronic states", "method": {"name": "r²SCAN, with Löwdin's projections of the states", "program": "our DFT code", "known_error": "In our tests on 61 crystals, our DFT code and VASP agreed within 0.05 eV on a centre and 1 point on a share nine times in ten, but another choice of orbitals often changes a share by 10 to 60% of itself, and typically moves a centre by 0.1 eV, or by 0.3 for an early metal's d and 0.7 for a metal's p."}, "notes": ["Our DFT code projects the states on free atoms' orbitals, made orthogonal by Löwdin's method, and our own script averages over energy, so counts and shares are approximate.", "A shell's centre is the mean energy of the middle 80% of its filled states, over all its element's atoms, and its marks are the means around their 10% and 90% points. Its count includes its share of the bonds, so a formally empty shell has one too.", "Energies are from the Fermi level, and states are counted down to −17 eV. A shell may have gaps between its marks, so its centre is a mean and needn't be a level. Weight in a distant band can pull a mark far out, and the centre too.", "Densities of states are of both spins, and are converged to about 5%, except beside narrow peaks and in dips. Those at the Fermi level are averaged over about 0.1 eV, so beside a steep edge they take in its tail.", "The rest of the states lies in shells that aren't named, such as most elements' outer s, or in no orbital, as between the atoms. Most metals' empty p shells aren't projected on, so their neighbours' counts and shares take in part of that weight.", "The empty d shell of Ba is projected on for the shares, and not for the counts.", "The d shell of Ba is wide enough to take in part of the neighbours' states, so its weight at the Fermi level can be too high.", "These states are calculated without spin–orbit coupling, which would split Ba 5p and Sn 5p.", "The remaining notes are on the crystal's structure and ground state.", "r²SCAN puts grey tin, the reference for Sn, about 0.1 eV per atom too far below white tin, the metal (against the real difference in Mehl et al., arXiv:2010.07168). So a metal's formation energy can be about 0.1 eV too high for each Sn atom, as our fit to measured intermetallics also finds, with a wide scatter. That changes its energy above the hull only where elemental Sn is a competing phase."], "structure": {"cell": {"a": 4.975, "b": 5.025, "c": 14.884, "beta": 99.49}, "sites": [["Ba", "1a", 0, 0, 0], ["Ba", "2n", 0.318, 0.5, 0.636], ["Ga", "2m", 0.1319, 0, 0.2656], ["Sn", "1e", 0.5, 0.5, 0], ["Sn", "2m", 0.2252, 0, 0.45], ["Sn", "2m", 0.4147, 0, 0.8284], ["Sn", "2n", 0.0855, 0.5, 0.1699]], "relaxed_in": "r²SCAN", "starting_structure": "a calculated one from the Alexandria database"}, "values": {"filled_shells": {"Ba 5p": {"electrons_per_atom": 6.0, "centre_eV": -14.03, "lower_mark_eV": -14.2, "upper_mark_eV": -13.4}, "Ga 4s": {"electrons_per_atom": 1.2, "centre_eV": -6.9, "lower_mark_eV": -9.7, "upper_mark_eV": -3.0}, "Ga 4p": {"electrons_per_atom": 2.3, "centre_eV": -3.92, "lower_mark_eV": -8.4, "upper_mark_eV": -1.1}, "Sn 5s": {"electrons_per_atom": 1.6, "centre_eV": -7.07, "lower_mark_eV": -9.4, "upper_mark_eV": -2.6}, "Sn 5p": {"electrons_per_atom": 2.8, "centre_eV": -2.56, "lower_mark_eV": -7.3, "upper_mark_eV": -0.6}}, "states_at_the_fermi_level_per_eV_per_atom": 0.45, "mean_states_per_eV_per_atom_in_ranges_from_the_fermi_level": {"−1.5 to 0 eV": 0.46, "−0.3 to 0 eV": 0.43, "0 to 0.3 eV": 0.53, "0 to 1.5 eV": 0.53}, "shares_at_the_fermi_level_percent": {"Sn 5p": 53, "Ba 5d": 22, "Sn 5s": 11, "Ga 4p": 5, "Ga 4s": 4, "the rest": 5}, "states_at_the_fermi_level_per_eV_per_atom_of_its_element": {"Ba 5d": 0.39, "Ga 4s": 0.12, "Ga 4p": 0.14, "Sn 5s": 0.086, "Sn 5p": 0.41}}, "ground_state": {"method": "r²SCAN", "program": "our DFT code", "energy_above_hull_meV_per_atom": 119, "magnetic_order": "none"}, "notes_on_the_results": {"notes": ["Within 1.5 eV of the Fermi level the density of states, per eV and atom and averaged over about 0.1 eV, is highest (0.67) at the lower end of that range. Within 1.5 eV of the Fermi level it is lowest (0.37) at −0.40 eV.", "The remaining notes are on the crystal's structure and ground state.", "The crystal's structure is within 0.1 Å of space group Cmmm."]}, "run_times": {"this_property": ["Our DFT code, r²SCAN single point with density of states, 2 runs (12 atoms, 147 k-points, 910-point k-mesh for the density of states): 47 to 85 s each on 16 vCPUs.", "Of these, the runs added for the analysis of the shells (methods run: r²SCAN) used 13 vCPU-minutes.", "Of these, the runs added for the analysis of the Fermi level (methods run: r²SCAN) used 23 vCPU-minutes.", "A calculation may also rest on runs that weren't added for it."]}}